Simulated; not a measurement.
{"title": "A matched pair for the selective deposition of Mo: MoO₂Cl₂, with aniline as the inhibitor, on hydroxylated SiGe and on HfO₂", "precursor": "MoO₂Cl₂ [dichlorodioxomolybdenum]", "inhibitor": "aniline", "co-reactant": "H₂ [hydrogen]", "series": ["Selective deposition: MoO₂Cl₂ [dichlorodioxomolybdenum], after aniline, on two surfaces. The first is each member in turn, and the second is amorphous HfO₂ with 6.7 OH per nm²"], "method": "Plane-wave PAW DFT, on periodic slabs. Learned potentials quenched any glass and proposed the poses and paths, and r²SCAN+rVV10 refined the lowest, so it gives the structures, bond lengths and charges. The other functionals' energies are single points on those structures, with hybrids only where the slab has a gap. A lower pose or path may exist, and only a few sorts of first reaction were searched. On a layer those were up to three sorts at what is left of the surface, and one attack on the inhibitor.", "known_errors": "Such calculations failed our test of whether they predict a measured selectivity. A kinetic rule, which we fixed beforehand, turned their energies into a call of growth on one surface, on the other, or with no selectivity. It was right for 22 of 50 published cases (44%), where always saying “no selectivity” is right for 25. Of the 25 selective cases it got 6 and had 3 backwards, and it called 9 of the other 25 selective. Where all the functionals agreed it was right for 19 of 38. On 24 further cases it got 11, as does that same guess. This tests the slabs, the energies and that rule together, and says nothing of any one energy's accuracy. The simpler comparisons of rates that are given here weren't tested themselves, and neither they nor the methods' agreement should be read as a forecast of whether or where a film grows. Each surface is one small, ideal patch, which is taken to stay as it is. A rate is that of the most reactive site that was found, however scarce, so a face with few such sites can seem as reactive as one with many. Steps, grain boundaries, dirt, later reactions, the precursor's decomposition in the gas and the growth of nuclei are left out, so a ratio of first steps' rates isn't a film's selectivity. This method's transition states missed our check against measurements: r²SCAN+rVV10 put 18 of 19, mostly of small molecules on silicon and metals, lower against the gas than experiments do, and was off by 0.38 eV on average (76% of their mean size, or 3.7 decades in a rate at 250 °C), and rev-vdW-DF2 by 0.30 eV (59%). A second check judged r²SCAN+rVV10's mean errors by pass marks that we fixed beforehand. Its measurements are mostly of small molecules, and its desorptions mostly of weakly bound ones, near 200 K. The 55 free-energy barriers to desorption from metals were 22% off, mostly too high, which passes, but is no better than guessing one value for all (rev-vdW-DF2 was 30% off, mostly too low, and misses). Without Au and Ag r²SCAN+rVV10's error is 32%, which would miss. The 31 on bare oxides and graphite were 18% off, which passes (rev-vdW-DF2 was 29% off, and misses). The 20 prefactors of desorption were 1.5 decades off, mostly too high, which only just passes, but is no better than guessing one value for all. The 16 free-energy barriers to a first reaction on metals were 26% off, mostly too low, which misses (rev-vdW-DF2 was 26% off, mostly too low, and misses). The 14 free-energy barriers to a layer's decomposition on metals were 51% off, mostly too high, which misses, and is no better than guessing one value for all (rev-vdW-DF2 was 50% off, and misses). The worst was four times too high, in a perfect layer that left its fragments no free site, and 3 more layers gave no value. The 10 chances that a precursor reacts at a collision were 4.2 decades off, too high in 8, which misses, and is no better than guessing one value for all (rev-vdW-DF2 was 4.0 decades off, too high in 8, and misses). About half of those references are our estimates from the dose that saturates a face, whereas the calculation is for its best site. The 12 chances that H₂ or CH₄ reacts at a collision with a metal were 1.6 decades off, too high in 12, which passes (rev-vdW-DF2 was 1.0 decades off, too high in 10, and passes). The 43 full layers' densities were 27% off, which misses. On metals the outcome was right for 42 of 43 molecules that react on heating, and 18 of 27 that leave whole, which misses. Another 5 of its slowest cases hadn't ended. No rate was checked for a precursor of Mo, Ru or Hf, on a native oxide, or for any precursor on a layer.", "definitions": "Energies are electronic ones, in eV, with no zero-point term. A binding energy, a top and a reaction energy count from the surface and the molecule apart, and are negative where they lie lower. A reaction's top is its highest saddle, or what stands in for one, and its products may lie higher still. Its barrier is that top above the whole molecule's bound state, as it's given. No barrier was searched between that state and the gas or a path's start, so the desorption barrier is taken as the binding's size. A reaction's values are those of the site where its path was followed, and its product may lie lower at another. A table of the fastest reaction's rates takes each method's own fastest at each temperature. But on a layer each reaction's way in from the gas was followed too, and gives the top where it's the harder step. A layer's loss counts from the intact layer, with any co-reactant apart. It's that of one of the better-held molecules, so a weaker one may go sooner, and the last ones later. A method that has no value for it is given r²SCAN+rVV10's in the fates. Those and the uptakes are a freshly dosed layer's, before any co-reactant. A star marks what is bound to the surface, and ·H a molecule or ligand that has taken up a hydrogen.", "rates": {"about": "Rates are by transition-state theory, from each named method's energies on r²SCAN+rVV10's structures, with a value for each temperature. The spread is the range of the methods' logarithms. rev-vdW-DF2 and optB88-vdW are close kin, so their agreement shows little. Gases are ideal, with their translation, rigid rotation, symmetry number and spin. Calculated vibrations are r²SCAN+rVV10's harmonic ones, of the whole molecule and of the surface's light atoms that it engages. A small imaginary one counts as real, and any under 50 cm⁻¹ is raised to that. Vibrations from the clean face are r²SCAN+rVV10's harmonic ones for the same sort of state without the inhibitor, so they leave out any entropy that crowding takes. Estimated vibrations come from a rule of ours, which turns a gas's rigid motions into soft vibrations and is fitted to calculated ones, so their prefactors are only typical ones. On 919 calculated states, most of them outside that fit, it misses the free energy's thermal part by 12% on average (about 13-fold in a rate at 280 °C), and by far more with bulky ligands, so it's shifted to match a like calculated state where there is one. Every site is taken to cover 0.2 nm², to match the calculated one, to ignore its neighbours and to trap each molecule that strikes it while it's empty. Desorption follows from that by detailed balance. “At once” marks a constant over kT/h, about 10¹³ s⁻¹, where this theory fails and no spread is given. A reaction's rate is how fast an unreacted site is converted for good, if that were its only reaction. A product can fall back until its by-product leaves, or until a further step uses it up, which is assumed to take a second. Only the time that a site spends unreacted is counted, so a rate can exceed that step's. A layer's group that leaves as a molecule counts as lost only once it's in the gas. The rate includes the wait for a molecule, so it can't exceed the collisions, and methods that all reach that limit may still differ on the barrier. Tunnelling, other conformers and a weakly bound molecule's free gliding are left out, so the spread isn't the whole error. These are single steps on an ideal face, and not rates of growth.", "celsius": [250, 400, 550], "pressures_Pa": {"precursor": 10, "inhibitor": 100, "co-reactant": 100}}, "surfaces": {"hydroxylated SiGe": {"is": "Si₀.₅Ge₀.₅(100), with OH on each dimer's Si and H on its Ge, on alternate sides of the row", "note": "The alloy is one random arrangement, with each layer half Ge and every dimer Si–Ge, whereas Ge gathers at a real face.", "slab's_band_edges_from_the_vacuum_eV": {"r²SCAN+rVV10": {"highest_filled": -4.72, "lowest_empty": -3.24}, "HSE06-D3(BJ)": {"highest_filled": -4.98, "lowest_empty": -3.09}}}, "HfO₂": {"is": "amorphous HfO₂ with 6.7 OH per nm²", "note": "This is one patch of 1.2 nm² of one glass, whose sites differ from each other and from other patches'.", "slab's_band_edges_from_the_vacuum_eV": {"r²SCAN+rVV10": {"highest_filled": -5.69, "lowest_empty": -1.4}, "HSE06-D3(BJ)": {"highest_filled": -6.39, "lowest_empty": -1.07}}}}, "precursor_on_the_clean_surfaces": {"hydroxylated SiGe": {"cell": "1.22 nm², 84 atoms before the gas, 2×2 k-points and 540 eV", "doubts": ["Some of these results are doubtful; see the notes after them."], "whole_molecule": {"held_by": "1 bond between its Mo and the face's O, 1 hydrogen bond between its O and the face's H and 1 hydrogen bond between its Cl and the face's H", "shortest_distances_Å": {"its Mo to the face's O": 2.36, "its O to the face's H": 1.96, "its Cl to the face's H": 2.57}, "binding_energy_eV": {"r²SCAN+rVV10": -0.92, "rev-vdW-DF2": -0.77, "optB88-vdW": -0.92, "HSE06-D3(BJ)": -1.06, "spread": "0.29 eV (32%)"}, "vibrations": "calculated", "desorption": {"log10_prefactor_per_second_at_400_C": 17.4, "log10_rate_constant_per_second": {"r²SCAN+rVV10": [9.8, 11.6, 12.6], "rev-vdW-DF2": [11.4, 12.7, "at once"], "optB88-vdW": [9.9, 11.6, 12.6], "HSE06-D3(BJ)": [8.5, 10.5, 11.8], "spread": [2.9, 2.2, null]}}}, "fastest_reaction_by_r²SCAN+rVV10_at_400_C": {"equation": "O–H* + MoO₂Cl₂ → O–MoO₂Cl* + HCl", "sort": "exchange of its Cl with the face's O–H", "lengths_at_its_top_Å": {"O–H, parting": 1.25, "H–Cl, forming": 1.51, "Mo–O, forming": 1.96}, "barrier_eV": {"r²SCAN+rVV10": 0.67, "rev-vdW-DF2": 0.58, "optB88-vdW": 0.63, "HSE06-D3(BJ)": 0.72, "spread": "0.14 eV (21%)"}, "reaction_energy_with_the_by_product_in_the_gas_eV": {"r²SCAN+rVV10": -0.48, "rev-vdW-DF2": -0.47, "optB88-vdW": -0.56, "HSE06-D3(BJ)": -0.63, "spread": "0.16 eV (33%)"}, "desorption_barrier_of_the_by_product_eV": {"r²SCAN+rVV10": 0.43, "rev-vdW-DF2": 0.4, "optB88-vdW": 0.45, "HSE06-D3(BJ)": 0.46, "spread": "0.06 eV (14%)"}, "vibrations": "calculated", "log10_prefactor_per_second_at_400_C": 12.7}, "log10_rate_of_the_fastest_reaction_per_site_per_second": {"r²SCAN+rVV10": [1.0], "rev-vdW-DF2": [0.8, 0.6], "optB88-vdW": [2.4, 1.7, 1.2], "HSE06-D3(BJ)": [2.8, 2.0, 1.5]}, "other_reactions": [{"equation": "Ge–H* + MoO₂Cl₂ → Ge–(MoO₂Cl₂·H)*", "r²SCAN+rVV10": {"reaction_energy_eV": -0.67}, "notes_on_the_results": {"doubts": ["At 400 °C its product mostly falls back."]}}, {"equation": "MoO₂Cl₂ → MoO₂Cl* + Cl*, opening one of the face's Si–Ge bonds", "r²SCAN+rVV10": {"reaction_energy_eV": -0.83}, "notes_on_the_results": {"doubts": ["At 400 °C its product mostly falls back."]}}, {"equation": "MoO₂Cl₂ → MoOCl₂(H)* + O*, with what it took from the face in brackets, with further changes of bonds", "r²SCAN+rVV10": {"reaction_energy_eV": -1.58}, "notes_on_the_results": {"doubts": ["At 400 °C its product mostly falls back.", "Bonds other than its own changed too, and the energies include that."]}}, {"equation": "O–H* + MoO₂Cl₂ → O–MoOCl₂(OH)*", "r²SCAN+rVV10": {"reaction_energy_eV": -0.96}, "notes_on_the_results": {"doubts": ["At 400 °C its product mostly falls back."]}}, {"equation": "Ge–H* + MoO₂Cl₂ → Ge–MoO₂Cl* + HCl", "doubts": ["Some of these results are doubtful; see the notes after them."], "r²SCAN+rVV10": {"reaction_energy_with_the_by_product_in_the_gas_eV": 0.3, "the_same_with_the_product_settled_to_a_lower_form_which_the_rates_do_not_use_eV": 0.02}, "notes_on_the_results": {"doubts": ["Another proposed path, which might be lower, came to nothing in DFT.", "Bonds other than its own changed too, and the energies include that."]}}], "notes_on_the_results": {"doubts": ["The search for poses also met a reacted state at about -1.8 eV in r²SCAN+rVV10, below the bound molecule and every product on the surface that is given. No path to it is given, so the molecule may be held more firmly than these values and rates suggest."]}}, "HfO₂": {"cell": "1.19 nm², 105 atoms before the gas, 1×1 k-points and 540 eV", "doubts": ["Some of these results are doubtful; see the notes after them."], "whole_molecule": {"held_by": "2 bonds between its Mo and the face's O, 1 bond between its O and the face's Hf, 1 hydrogen bond between its Cl and the face's H and 1 hydrogen bond between its O and the face's H", "shortest_distances_Å": {"its Mo to the face's O": 2.07, "its O to the face's Hf": 2.21, "its Cl to the face's H": 2.14}, "its_most_stretched_bond": "Mo–Cl, by 9%", "bader_charge_of_the_bound_molecule_e": -0.22, "binding_energy_eV": {"r²SCAN+rVV10": -1.92, "rev-vdW-DF2": -1.5, "optB88-vdW": -1.7, "HSE06-D3(BJ)": -1.88, "ωB97M-V": -1.86, "spread": "0.42 eV (22%)"}, "vibrations": "calculated", "desorption": {"log10_prefactor_per_second_at_400_C": 18.1, "log10_rate_constant_per_second": {"r²SCAN+rVV10": [0.8, 4.7, 7.1], "rev-vdW-DF2": [4.8, 7.8, 9.7], "optB88-vdW": [3.0, 6.4, 8.5], "HSE06-D3(BJ)": [5.0, 7.4], "ωB97M-V": [1.4, 5.1, 7.5]}}}, "fastest_reaction_by_r²SCAN+rVV10_at_400_C": {"equation": "O–H* + MoO₂Cl₂ → O–MoO₂Cl* + HCl", "doubts": ["Some of these results are doubtful; see the notes after them."], "sort": "exchange of its Cl with the face's O–H", "lengths_at_its_top_Å": {"O–H, parting": 1.37, "H–Cl, forming": 1.44, "Mo–O, forming": 1.89}, "barrier_eV": {"r²SCAN+rVV10": 0.59, "rev-vdW-DF2": 0.48, "optB88-vdW": 0.54, "HSE06-D3(BJ)": 0.46, "ωB97M-V": 0.71, "spread": "0.25 eV (42%)"}, "reaction_energy_with_the_by_product_in_the_gas_eV": {"r²SCAN+rVV10": -1.02, "rev-vdW-DF2": -0.77, "optB88-vdW": -0.89, "HSE06-D3(BJ)": -1.1, "ωB97M-V": -1.01, "spread": "0.33 eV (32%)"}, "the_same_with_the_product_settled_to_a_lower_form_which_the_rates_do_not_use_eV": {"r²SCAN+rVV10": -1.22, "rev-vdW-DF2": -0.93, "optB88-vdW": -1.05, "HSE06-D3(BJ)": -1.31, "ωB97M-V": -1.21, "spread": "0.38 eV (31%)"}, "desorption_barrier_of_the_by_product_eV": {"r²SCAN+rVV10": 0.36, "rev-vdW-DF2": 0.33, "optB88-vdW": 0.36, "HSE06-D3(BJ)": 0.38, "ωB97M-V": 0.28, "spread": "0.10 eV (28%)"}, "vibrations": "calculated", "log10_prefactor_per_second_at_400_C": 12.4, "notes_on_the_results": {"doubts": ["An approximate top stands in for its transition state, so its rate is rough.", "Its top is a saddle that a separate search of ours found, and wasn't converged again here."]}}, "log10_rate_of_the_fastest_reaction_per_site_per_second": {"r²SCAN+rVV10": [4.2, 4.2, 4.1], "rev-vdW-DF2": [4.2, 4.2, 4.0], "optB88-vdW": [4.2, 4.2, 4.1], "HSE06-D3(BJ)": [4.2, 4.2, 4.1], "ωB97M-V": [4.2, 4.2, 4.1], "spread": [0.0, 0.0, 0.1]}, "other_reactions": [{"equation": "MoO₂Cl₂ → MoO₂Cl* + Cl*", "doubts": ["Some of these results are doubtful; see the notes after them."], "r²SCAN+rVV10": {"reaction_energy_eV": -1.87}, "notes_on_the_results": {"doubts": ["At 400 °C its product mostly falls back.", "One of its bonds parts where no saddle was located, so its saddle is that of another stage.", "Its saddle is very loose, or another motion's."]}}, {"equation": "O–H* + MoO₂Cl₂ → O–MoOCl₂(OH)*", "doubts": ["Some of these results are doubtful; see the notes after them."], "r²SCAN+rVV10": {"reaction_energy_eV": -1.96}, "notes_on_the_results": {"doubts": ["At 400 °C its product mostly falls back.", "Its reaction energy is that of a lower form of the product, to which no way was calculated."]}}], "notes_on_the_results": {"doubts": ["D3's coefficients for Mo switch near these structures, by a step of about 0.09 eV for each such atom, so HSE06-D3(BJ)'s values are less sure."]}}}, "inhibitor_on_the_clean_surfaces": {"hydroxylated SiGe": {"cell": "1.22 nm², 84 atoms before the gas, 2×2 k-points and 540 eV", "whole_molecule": {"held_by": "1 hydrogen bond between its N and the face's H", "shortest_distances_Å": {"its N to the face's H": 1.92}, "binding_energy_eV": {"r²SCAN+rVV10": -0.76, "rev-vdW-DF2": -0.72, "optB88-vdW": -0.86, "HSE06-D3(BJ)": -0.83, "ωB97M-V": -0.79, "spread": "0.14 eV (18%)"}, "vibrations": "calculated", "desorption": {"log10_prefactor_per_second_at_400_C": 17.3, "log10_rate_constant_per_second": {"r²SCAN+rVV10": [11.3, 12.7, "at once"], "rev-vdW-DF2": [11.6, 12.9, "at once"], "optB88-vdW": [10.4, 11.9, 12.9], "HSE06-D3(BJ)": [10.7, 12.2, 13.1], "ωB97M-V": [11.0, 12.4, "at once"], "spread": [1.2, 1.0, null]}}}, "fastest_reaction_by_r²SCAN+rVV10_at_400_C": {"equation": "aniline → NHPh* + H*, by N–H scission, opening one of the face's Si–Ge bonds", "doubts": ["Some of these results are doubtful; see the notes after them."], "sort": "scission of its N–H bond", "lengths_at_its_top_Å": {"N–H, parting": 1.02, "Ge–Si, parting": 3.23, "H–Ge, forming": 2.54, "N–Si, forming": 1.95}, "barrier_eV": {"r²SCAN+rVV10": 0.95, "rev-vdW-DF2": 0.92, "optB88-vdW": 0.91, "HSE06-D3(BJ)": 0.95, "ωB97M-V": 0.9, "spread": "0.05 eV (5%)"}, "top_eV": {"r²SCAN+rVV10": 0.19, "rev-vdW-DF2": 0.19, "optB88-vdW": 0.06, "HSE06-D3(BJ)": 0.12, "ωB97M-V": 0.11, "spread": "0.13 eV (68%)"}, "reaction_energy_eV": {"r²SCAN+rVV10": -0.87, "rev-vdW-DF2": -0.71, "optB88-vdW": -0.89, "HSE06-D3(BJ)": -0.87, "ωB97M-V": -1.04, "spread": "0.33 eV (38%)"}, "vibrations": "calculated", "log10_prefactor_per_second_at_400_C": 12.0, "notes_on_the_results": {"doubts": ["By r²SCAN+rVV10 at 400 °C its product mostly falls back, so its rate rests on the assumed further step, and would be higher if that is quicker.", "A stretch of its way has no located saddle, and a higher one may lie there.", "Its reaction energy is that of a lower form of the product, to which no way was calculated."]}}, "log10_rate_of_the_fastest_reaction_per_site_per_second": {"r²SCAN+rVV10": [-4.3, -6.1, -5.8], "rev-vdW-DF2": [-5.8, -6.4, -5.4], "optB88-vdW": [-4.0, -5.7, -4.8], "HSE06-D3(BJ)": [-4.2, -6.1, -5.4], "ωB97M-V": [-2.8, -4.8, -5.7], "spread": [3.0, 1.6, 1.0]}, "other_reactions": [{"equation": "OH* + aniline → NHPh* + H₂O", "r²SCAN+rVV10": {"reaction_energy_with_the_by_product_in_the_gas_eV": 0.16}}, {"equation": "Ge–H* + aniline → Ge–NHPh* + H₂", "r²SCAN+rVV10": {"top_eV": 0.99, "reaction_energy_with_the_by_product_in_the_gas_eV": -0.27}}]}, "HfO₂": {"cell": "1.19 nm², 105 atoms before the gas, 1×1 k-points and 540 eV", "whole_molecule": {"held_by": "1 bond between its N and the face's Hf and 1 hydrogen bond between its H and the face's O", "shortest_distances_Å": {"its N to the face's Hf": 2.45, "its H to the face's O": 1.93}, "bader_charge_of_the_bound_molecule_e": 0.05, "binding_energy_eV": {"r²SCAN+rVV10": -1.4, "rev-vdW-DF2": -1.18, "optB88-vdW": -1.42, "HSE06-D3(BJ)": -1.54, "ωB97M-V": -1.5, "spread": "0.36 eV (26%)"}, "vibrations": "calculated", "desorption": {"log10_prefactor_per_second_at_400_C": 18.1, "log10_rate_constant_per_second": {"r²SCAN+rVV10": [6.0, 8.7, 10.4], "rev-vdW-DF2": [8.1, 10.3, 11.7], "optB88-vdW": [5.8, 8.6, 10.3], "HSE06-D3(BJ)": [4.7, 7.7, 9.6], "ωB97M-V": [5.1, 8.0, 9.8], "spread": [3.4, 2.6, 2.1]}}}, "fastest_reaction_by_r²SCAN+rVV10_at_400_C": {"equation": "OH* + aniline → NHPh* + H₂O", "sort": "condensation of its N–H with the face's O–H group", "lengths_at_its_top_Å": {"N–H, parting": 1.44, "H–O, forming": 1.11, "Hf–N, forming": 2.28}, "barrier_eV": {"r²SCAN+rVV10": 1.07, "rev-vdW-DF2": 1.0, "optB88-vdW": 1.08, "HSE06-D3(BJ)": 1.08, "ωB97M-V": 1.2, "spread": "0.20 eV (19%)"}, "top_eV": {"r²SCAN+rVV10": -0.33, "rev-vdW-DF2": -0.18, "optB88-vdW": -0.34, "HSE06-D3(BJ)": -0.45, "ωB97M-V": -0.29, "spread": "0.27 eV (82%)"}, "reaction_energy_with_the_by_product_in_the_gas_eV": {"r²SCAN+rVV10": 0.28, "rev-vdW-DF2": 0.39, "optB88-vdW": 0.29, "HSE06-D3(BJ)": 0.1, "ωB97M-V": 0.25, "spread": "0.29 eV (104%)"}, "desorption_barrier_of_the_by_product_eV": {"r²SCAN+rVV10": 0.63, "rev-vdW-DF2": 0.58, "optB88-vdW": 0.65, "HSE06-D3(BJ)": 0.58, "ωB97M-V": 0.6, "spread": "0.07 eV (11%)"}, "vibrations": "calculated", "log10_prefactor_per_second_at_400_C": 13.3}, "log10_rate_of_the_fastest_reaction_per_site_per_second": {"r²SCAN+rVV10": [2.0], "rev-vdW-DF2": [0.3, 1.0, 1.2], "optB88-vdW": [1.1, 1.8, 2.0], "HSE06-D3(BJ)": [2.4, 3.2, 2.9], "ωB97M-V": [1.2, 2.0]}, "other_reactions": [{"equation": "aniline → aniline*, which only swaps a proton with the face", "doubts": ["Some of these results are doubtful; see the notes after them."], "r²SCAN+rVV10": {"reaction_energy_eV": -1.37}, "notes_on_the_results": {"doubts": ["At 400 °C its product mostly falls back.", "Its saddle is very loose, or another motion's.", "Bonds other than its own changed too, and the energies include that.", "Its product is the whole molecule again, so its energy is no scission's, and its rate is only that of the swap."]}}]}}, "inhibitor_layers": {"hydroxylated SiGe": {"form": "a layer of C₆H₆N and H from aniline, held by N–Si bonds, in which each molecule has opened one of the face's own bonds (aniline → C₆H₆N* + H*)", "molecules_in_the_cell": 4, "molecules_per_nm2": 3.3, "height_Å": 3.8, "bonds_to_the_face": {"N–Si": {"for_each_molecule": 1.0, "mean_Å": 1.76}}, "share_of_the_face_hidden_from_above": 0.94, "widest_opening_from_above_Å": 1.2, "widest_opening_with_one_missing_Å": 3.9, "face's_protons_left_in_the_cell": {"O–H": 4}, "energy_of_adding_the_first_eV": {"r²SCAN+rVV10": -0.92, "rev-vdW-DF2": -0.76, "optB88-vdW": -0.96, "HSE06-D3(BJ)": -0.92, "ωB97M-V": -1.08, "spread": "0.32 eV (35%)"}, "notes_on_the_results": {"doubts": ["By r²SCAN+rVV10 this form wouldn't be taken up in 100 s at 100 Pa and then stay for a second, between 100 and 300 °C, so the layer may not form."]}}, "HfO₂": {"form": "a layer of C₆H₆N from aniline, held by N–Hf bonds, in place of some of the face's OH (aniline + OH* → C₆H₆N* + H₂O)", "molecules_in_the_cell": 5, "molecules_per_nm2": 4.2, "height_Å": 4.2, "bonds_to_the_face": {"N–Hf": {"for_each_molecule": 1.6, "mean_Å": 2.26}}, "share_of_the_face_hidden_from_above": 0.95, "widest_opening_from_above_Å": 1.2, "widest_opening_with_one_missing_Å": 2.3, "face's_protons_left_in_the_cell": {"O–H": 3}, "energy_of_adding_the_first_eV": {"r²SCAN+rVV10": 0.23, "rev-vdW-DF2": 0.34, "optB88-vdW": 0.24, "HSE06-D3(BJ)": 0.04, "ωB97M-V": 0.19, "spread": "0.30 eV (130%)"}, "loss_by_heat": {"equation": "C₆H₆N* + H* → aniline", "doubts": ["Some of these results are doubtful; see the notes after them."], "top_eV": {"r²SCAN+rVV10": 0.67, "rev-vdW-DF2": 0.63, "optB88-vdW": 0.62, "HSE06-D3(BJ)": 0.66, "ωB97M-V": 0.67, "spread": "0.05 eV (7%)"}, "reaction_energy_with_the_by_product_in_the_gas_eV": {"r²SCAN+rVV10": 1.11, "rev-vdW-DF2": 0.84, "optB88-vdW": 1.06, "HSE06-D3(BJ)": 1.26, "ωB97M-V": 1.13, "spread": "0.42 eV (38%)"}, "vibrations": "calculated and estimated", "log10_rate_per_molecule_per_second": {"r²SCAN+rVV10": [4.8, 7.6, 9.0], "rev-vdW-DF2": [6.7, 8.4, 9.4], "optB88-vdW": [4.2, 7.2, 9.0], "HSE06-D3(BJ)": [3.6, 6.8, 8.6], "ωB97M-V": [3.7, 6.9, 8.7], "spread": [3.1, 1.6, 0.8]}, "notes_on_the_results": {"doubts": ["A stretch of its way has no located saddle, and a higher one may lie there.", "Its top has no imaginary vibration among the atoms that were moved, so it's very flat, or needs more of the face to move.", "The layer is crowded, in that its weakest molecule gains 0.5 eV less than a lone one in r²SCAN+rVV10. Any one molecule's loss can relieve that, so a fast loss may only thin the layer."]}}, "loss_by_H₂": {"equation": "C₆H₆N* + H₂ → aniline + H*", "doubts": ["Some of these results are doubtful; see the notes after them."], "top_eV": {"r²SCAN+rVV10": 0.98, "rev-vdW-DF2": 1.0, "optB88-vdW": 1.02, "HSE06-D3(BJ)": 0.96, "ωB97M-V": 1.02, "spread": "0.06 eV (6%)"}, "reaction_energy_with_the_by_product_in_the_gas_eV": {"r²SCAN+rVV10": 1.56, "rev-vdW-DF2": 1.39, "optB88-vdW": 1.67, "HSE06-D3(BJ)": 1.59, "ωB97M-V": 1.56, "spread": "0.28 eV (18%)"}, "vibrations": "calculated", "log10_rate_per_molecule_per_second": {"r²SCAN+rVV10": [-6.9, -4.4, -3.0], "rev-vdW-DF2": [-6.7, -4.5, -3.0], "optB88-vdW": [-7.7, -4.7, -3.2], "HSE06-D3(BJ)": [-6.9, -4.2, -2.8], "ωB97M-V": [-7.1, -4.7, -3.2], "spread": [1.0, 0.5, 0.4]}, "notes_on_the_results": {"doubts": ["A path with a saddle 0.15 eV lower was passed over, for its poorer product or its other stages.", "The layer is crowded, in that its weakest molecule gains 0.5 eV less than a lone one in r²SCAN+rVV10. Any one molecule's loss can relieve that, so a fast loss may only thin the layer."]}}, "notes_on_the_results": {"doubts": ["At 200 °C, with the inhibitor at 100 Pa and what it gives off at 0.1 Pa, this layer's free energy is about 1.2 eV a cell above that of the clean face, by r²SCAN+rVV10 and a lone molecule's thermal terms. So it would fill only with more of the inhibitor, or less of that gas."]}}}, "precursor_on_a_full_layer": {"hydroxylated SiGe": "It wasn't calculated, since this layer isn't shown to stay at any of these temperatures, by any of the methods.", "HfO₂": {"note": "These take the layer as given, though r²SCAN+rVV10 doesn't show it to stay at 250 or 400 or 550 °C.", "cell": "1.19 nm², with 160 atoms in the slab and its layer, 1×1 k-points and a cutoff of 540 eV", "doubts": ["Some of these results are doubtful; see the notes after them."], "not_searched": ["The clean face's reaction O–H* + MoO₂Cl₂ → O–MoOCl₂(OH)* wasn't searched here."], "whole_molecule": {"held_by": "hydrogen bonding of its O to an inhibitor's H", "shortest_distances_Å": {"its O to an inhibitor's H": 2.2}, "height_of_its_Mo_above_the_undisturbed_layer's_highest_heavy_atom_Å": -0.7, "bader_charge_of_the_bound_molecule_e": -0.09, "binding_energy_eV": {"r²SCAN+rVV10": -0.51, "rev-vdW-DF2": -0.35, "optB88-vdW": -0.58, "HSE06-D3(BJ)": -0.58, "spread": "0.23 eV (45%)"}, "vibrations": "estimated", "desorption": {"log10_rate_constant_per_second": {"r²SCAN+rVV10": [12.8, "at once", "at once"], "rev-vdW-DF2": ["at once", "at once", "at once"], "optB88-vdW": [12.2, "at once", "at once"], "HSE06-D3(BJ)": [12.2, "at once", "at once"]}}}, "fastest_reaction_by_r²SCAN+rVV10_at_400_C": {"doubts": ["Some of these results are doubtful; see the notes after them."], "sort": "exchange of its Cl with the face's O–H", "lengths_at_its_top_Å": {"O–H, parting": 1.41, "H–Cl, forming": 1.42, "Mo–O, forming": 1.82}, "barrier_eV": {"r²SCAN+rVV10": 0.57, "rev-vdW-DF2": 0.69, "optB88-vdW": 0.66, "HSE06-D3(BJ)": 0.83, "spread": "0.26 eV (46%)"}, "top_eV": {"r²SCAN+rVV10": 0.05, "rev-vdW-DF2": 0.34, "optB88-vdW": 0.08, "HSE06-D3(BJ)": 0.24, "spread": "0.29 eV"}, "reaction_energy_with_the_by_product_in_the_gas_eV": {"r²SCAN+rVV10": 0.06, "rev-vdW-DF2": 0.25, "optB88-vdW": 0.05, "HSE06-D3(BJ)": 0.14, "spread": "0.20 eV"}, "vibrations": "calculated and from the clean face and estimated", "log10_prefactor_per_second_at_400_C": 10.7, "notes_on_the_results": {"doubts": ["Its saddle wasn't followed down to the reactants and the products.", "In the learned potential its products didn't keep the equation's bonds while they lay together on the surface, so only their energy apart is given.", "Other bonds changed too, or an inhibitor was pushed up, and the energies include that."]}}, "log10_rate_of_the_fastest_reaction_per_site_per_second": {"r²SCAN+rVV10": [-2.1, -2.1, -2.0], "rev-vdW-DF2": [-4.9, -4.2, -3.8], "optB88-vdW": [-2.4, -2.3, -2.2], "HSE06-D3(BJ)": [-4.0, -3.5, -3.2], "spread": [2.8, 2.1, 1.8]}, "other_reactions": [{"doubts": ["Some of these results are doubtful; see the notes after them."], "notes_on_the_results": {"doubts": ["At 400 °C its product mostly falls back.", "Its saddle wasn't followed down to the reactants and the products."]}}, {"doubts": ["Some of these results are doubtful; see the notes after them."], "r²SCAN+rVV10": {"top_eV": 0.21, "reaction_energy_with_the_by_product_in_the_gas_eV": -0.16}, "notes_on_the_results": {"doubts": ["Its saddle wasn't followed down to the reactants and the products.", "Its saddle is so flat that the precursor's and the reacting atoms' vibrations show no unstable mode, so it may be only a shoulder.", "Other bonds changed too, or an inhibitor was pushed up, and the energies include that."]}}], "notes_on_the_results": {"doubts": ["D3's coefficients for Mo switch near these structures, by a step of about 0.15 eV for each such atom, so HSE06-D3(BJ)'s values are less sure."]}}}, "precursor_on_a_layer_with_one_molecule_missing": {"hydroxylated SiGe": "It wasn't calculated, since this layer isn't shown to stay at any of these temperatures, by any of the methods.", "HfO₂": {"note": "These take the layer as given, though r²SCAN+rVV10 doesn't show it to stay at 250 or 400 or 550 °C.", "cell": "1.19 nm², with 149 atoms in the slab and its layer, 1×1 k-points and a cutoff of 540 eV", "doubts": ["Some of these results are doubtful; see the notes after them."], "not_searched": ["The clean face's reaction O–H* + MoO₂Cl₂ → O–MoOCl₂(OH)* wasn't searched here.", "The products of scission of its Mo–Cl bond were only the bound precursor, with a bridging ligand."], "whole_molecule": {"held_by": "bonding of its Mo to the face's O, bonding of its O to the face's Hf and bonding of its Cl to the face's Hf", "shortest_distances_Å": {"its Mo to the face's O": 2.04, "its O to the face's Hf": 2.38}, "height_of_its_Mo_above_the_undisturbed_layer's_highest_heavy_atom_Å": -4.0, "bader_charge_of_the_bound_molecule_e": -0.22, "binding_energy_eV": {"r²SCAN+rVV10": -1.29, "rev-vdW-DF2": -0.87, "optB88-vdW": -1.14, "HSE06-D3(BJ)": -1.29, "spread": "0.42 eV (33%)"}, "vibrations": "estimated", "desorption": {"log10_prefactor_per_second_at_400_C": 18.3, "log10_rate_constant_per_second": {"r²SCAN+rVV10": [6.0, 8.7, 10.5], "rev-vdW-DF2": [10.0, 11.9, 13.0], "optB88-vdW": [7.4, 9.8, 11.4], "HSE06-D3(BJ)": [6.0, 8.8, 10.5], "spread": [4.0, 3.2, 2.5]}}}, "fastest_reaction_by_r²SCAN+rVV10_at_400_C": {"doubts": ["Some of these results are doubtful; see the notes after them."], "sort": "exchange of its Cl with the face's O–H", "lengths_at_its_top_Å": {"O–H, parting": 1.4, "H–Cl, forming": 1.44, "Mo–O, forming": 1.89}, "barrier_eV": {"r²SCAN+rVV10": 1.26, "rev-vdW-DF2": 1.03, "optB88-vdW": 1.05, "HSE06-D3(BJ)": 1.28, "spread": "0.25 eV (20%)"}, "top_eV": {"r²SCAN+rVV10": -0.03, "rev-vdW-DF2": 0.16, "optB88-vdW": -0.09, "HSE06-D3(BJ)": -0.01, "spread": "0.25 eV"}, "reaction_energy_with_the_by_product_in_the_gas_eV": {"r²SCAN+rVV10": -0.41, "rev-vdW-DF2": -0.22, "optB88-vdW": -0.4, "HSE06-D3(BJ)": -0.64, "spread": "0.42 eV (102%)"}, "vibrations": "calculated and from the clean face and estimated", "log10_prefactor_per_second_at_400_C": 13.2, "notes_on_the_results": {"doubts": ["Its own way in had a hump, which isn't counted, since in the learned potential another pose gets to the face more easily. No path between the two was searched.", "In DFT its products didn't keep the equation's bonds while they lay together on the surface, so only their energy apart is given.", "Other bonds changed too, or an inhibitor was pushed up, and the energies include that."]}}, "log10_rate_of_the_fastest_reaction_per_site_per_second": {"r²SCAN+rVV10": [-0.7, -0.8, -0.9], "rev-vdW-DF2": [-2.5, -2.2, -2.0], "optB88-vdW": [-0.1, -0.3, -0.5], "HSE06-D3(BJ)": [-0.9, -1.0, -1.0], "spread": [2.4, 1.5]}, "notes_on_the_results": {"doubts": ["Other bonds changed too, or an inhibitor was pushed up, and the energies include that.", "D3's coefficients for Mo switch near these structures, by a step of about 0.14 eV for each such atom, so HSE06-D3(BJ)'s values are less sure."]}}}, "comparison": {"about": "These are calculated steps on ideal slabs, and no forecast of whether or where a film grows, even where the methods agree. A rule that we built on such steps called 22 of 50 published cases of selective deposition rightly (44%), where always saying “no selectivity” gets 25. What follows comes from the same states as the rates above. The precursor's uptake is how often an empty site gains it for at least a second. Where the bound molecule stays that long, every collision is assumed to count, less any that a calculated saddle before that state turns back. Otherwise it's the collisions times the chance of its likeliest reaction that leaves its central atom there. It has a range where a product can fall back or carry that atom off, or where the whole molecule, if it ignored its neighbours, would fill most sites but leaves within a second, as the further step that uses that state up takes a second or no time. Where r²SCAN+rVV10 has a by-product leave within that second, its calculated exit is the further step, and gives no range. By our own criterion the inhibitor stays where a lone molecule takes the layer's form within 100 s at 100 Pa, and then can't return to the gas within a second. A form that loses an H to a metal, or an acidic one to a bare metallic nitride's N or a metal's adsorbed O (whose hop to the metal is assumed), stays instead unless it's over 0.2 eV uphill in free energy, with that H adsorbed or gone as H₂ at 0.1 Pa, and always where we lack the H's energy. The layer is then taken to be complete, unless heat removes one of its molecules, or takes one over the top of a scission on a metal (other than a β hydrogen's), within a second, which may only thin it, and the precursor then has no rate. Nor has it where a form that wouldn't last crosses such a top, or loses one of two fragments other than H, sooner than it returns to the gas. Otherwise, where no form stays the surface is taken to be clean, though a few molecules may still break there, and where only another form does, whose layer wasn't calculated, the precursor has no rate. A layer is full by our own cut-off on what a further molecule gains, and a missing molecule's site is as it was before the inhibitor came. Further bonds, cross-links and reactions of a molecule's leftover ligands are left out, and only a few sorts of loss were searched. A form that has given off a by-product is assumed not to return, though on a hydroxylated oxide it might, by taking a neighbouring OH's proton.", "the_inhibitor's_fate": {"hydroxylated SiGe": {"r²SCAN+rVV10": ["doesn't stay", "doesn't stay", "doesn't stay"], "rev-vdW-DF2": ["doesn't stay", "doesn't stay", "doesn't stay"], "optB88-vdW": ["doesn't stay", "doesn't stay", "doesn't stay"], "HSE06-D3(BJ)": ["doesn't stay", "doesn't stay", "doesn't stay"], "ωB97M-V": ["doesn't stay", "doesn't stay", "doesn't stay"]}, "HfO₂": {"r²SCAN+rVV10": ["thins or decomposes", "thins or decomposes", "thins or decomposes"], "rev-vdW-DF2": ["thins or decomposes", "thins or decomposes", "thins or decomposes"], "optB88-vdW": ["thins or decomposes", "thins or decomposes", "thins or decomposes"], "HSE06-D3(BJ)": ["thins or decomposes", "thins or decomposes", "thins or decomposes"], "ωB97M-V": ["thins or decomposes", "thins or decomposes", "thins or decomposes"]}}, "log10_of_the_precursor's_uptake_on_hydroxylated SiGe_over_that_on_HfO₂": {"without the inhibitor": {"r²SCAN+rVV10": [-2.3, -2.8, -3.2], "rev-vdW-DF2": [-2.9, -3.3, -3.5], "optB88-vdW": [-1.8, -2.5, -2.9], "HSE06-D3(BJ)": [-1.4, -2.2, -2.6], "spread": [1.5, 1.1, 0.9]}}, "at_400_C": {"the inhibitor": "By r²SCAN+rVV10, on hydroxylated SiGe the inhibitor doesn't stay, and on HfO₂ it thins or decomposes. On HfO₂ heat removes a better-held molecule of the layer in very roughly 10^-8 s (C₆H₆N* + H* → aniline, +1.1 eV). What that leaves can differ from the calculated gap.", "without the inhibitor": "By r²SCAN+rVV10, on hydroxylated SiGe the precursor is taken up by reacting (O–H* + MoO₂Cl₂ → O–MoO₂Cl* + HCl), at about 10^1 s⁻¹. On hydroxylated SiGe a reaction whose path wasn't found could be faster. On HfO₂ the precursor is taken up by reacting (O–H* + MoO₂Cl₂ → O–MoO₂Cl* + HCl), at very roughly 10^4 s⁻¹. On HfO₂ the top is approximate, so the rate is rough. Its calculated uptake is at least tenfold faster on HfO₂ by all 4 methods. It's over 1 s⁻¹ on both by all 4 methods."}}}